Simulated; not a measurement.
{"material": "amorphous Mg₂Y₂O₅ on GaN", "family": "amorphous insulators on GaN and silicon carbide", "design": {"channel": "GaN", "host": "Y", "guest": "Mg", "share": 0.5, "nitrogen": 0}, "what": "one cell of amorphous Mg₂Y₂O₅", "formula": "Mg24Y24O60", "method": "Quenched from the melt with the learned potential PET-MAD, which also gave the vibrations, and relaxed with its cell in r²SCAN (our DFT code). The gap with vibrations is from one snapshot, so its difference from the gap at rest is noisy. A gap is at Γ. It passes over one filled level for every 20 anions, and up to as many empty ones that are spread over fewer than ten atoms. The optical permittivity is from r²SCAN in VASP.", "check_against_measurements": {"summary": "Barriers for holes were compared with 18 photoemission values from three groups, mostly of simple oxides on GaN. A change of insulator within one group's values was 0.63 eV off, against 1.03 eV for predicting no change, but among the metal oxides alone it was hardly better than predicting no change. Barriers for electrons failed the same check (1.6 eV off, no better than no change), and oxynitrides, the interface's own dipole and the other properties are unchecked.", "properties": {"barrier for holes": {"bar": "missed, with an error in a change of 0.63 eV, where 0.5 was allowed and predicting no change gives 1.03", "least_change_taken_as_resolved": "0.65 eV"}}, "failed": {"barrier for electrons": "an error in a change of 1.63 eV, against a bar of 0.50 and 1.60 for predicting no change"}}, "known_limit": "Against 12 measured cases on GaN and SiC, ten of this method's conduction edges were within about 0.8 eV, as often high as low. MgO's was about 3 eV too low, and that of an oxide of Al and Ti 1.5 eV too high. So a change in the barrier for electrons between insulators was no better than predicting none.", "caveats": ["By our own rule, a cell is partly crystallised if its cations' strongest Bragg peak is over half a perfect crystal's. Glassy ones have 0.15 to 0.4 of it, and some lie between.", "The hybrid's gaps of these glasses can miss those of real films by about 2 eV either way. Silica's is 9.9 eV against a measured 8.9 (Afanas'ev and Stesmans, 2000), and MgO's barriers on GaN are 2.3 eV for holes and 0.1 for electrons, against a measured 1.2 and 2.8 (Supardan and colleagues, 2019)."], "quench_ps": 14.1, "partly_crystallised": false, "density_g_cm3": 4.134, "optical_permittivity_zz": 3.398, "gap_ev": {"r2scan": 4.045, "hse06": 4.994, "dielectric_dependent_pbe0": 6.123, "dielectric_dependent_pbe0_with_vibrations": 5.782}, "cations": {"Mg": {"anions_around": 4.208, "median_bond_angstrom": 1.999}, "Y": {"anions_around": 6.083, "median_bond_angstrom": 2.284}}, "largest_force_left_ev_angstrom": 0.018, "structure_from_learned_potential": {"lattice_angstrom": [[11.367, 0.0, 0.0], [0.0, 11.367, 0.0], [0.0, 0.0, 11.367]], "sites_fractional": [["O", 0.6501, 0.63, 0.0154], ["O", 0.2314, 0.7851, 0.249], ["Mg", 0.9898, 0.3857, 0.5646], ["O", 0.4584, 0.8304, 0.144], ["O", 0.7147, 0.6645, 0.2627], ["Y", 0.3885, 0.0482, 0.9056], ["O", 0.9616, 0.6118, 0.3785], ["Y", 0.6457, 0.476, 0.1305], ["O", 0.7173, 0.4283, 0.313], ["Mg", 0.2794, 0.1283, 0.6682], ["O", 0.0502, 0.3276, 0.4129], ["Y", 0.7981, 0.2221, 0.7277], ["O", 0.611, 0.6815, 0.7419], ["Y", 0.5323, 0.563, 0.8696], ["O", 0.4552, 0.974, 0.3546], ["Y", 0.8072, 0.9787, 0.2423], ["O", 0.1931, 0.5327, 0.5828], ["Y", 0.5975, 0.5761, 0.4021], ["Y", 0.2374, 0.1926, 0.157], ["O", 0.4867, 0.5086, 0.2349], ["O", 0.3855, 0.4474, 0.7788], ["O", 0.5572, 0.9483, 0.8698], ["Y", 0.0483, 0.666, 0.5499], ["Mg", 0.4861, 0.0035, 0.1837], ["Y", 0.2808, 0.7913, 0.0557], ["Mg", 0.0693, 0.1393, 0.5361], ["O", 0.9272, 0.9028, 0.8655], ["Y", 0.1153, 0.2851, 0.8397], ["Y", 0.1387, 0.9514, 0.3459], ["O", 0.9871, 0.0617, 0.4025], ["Mg", 0.1143, 0.4012, 0.275], ["Mg", 0.5753, 0.8948, 0.4556], ["Y", 0.0593, 0.6938, 0.2236], ["Mg", 0.6242, 0.2838, 0.9281], ["Mg", 0.9914, 0.0281, 0.7629], ["O", 0.8994, 0.0924, 0.6359], ["O", 0.3988, 0.4766, 0.4684], ["O", 0.7106, 0.3042, 0.0796], ["O", 0.0262, 0.1294, 0.9033], ["Mg", 0.6192, 0.7561, 0.1339], ["O", 0.2796, 0.3406, 0.285], ["O", 0.5306, 0.2318, 0.3394], ["Y", 0.2299, 0.8704, 0.7003], ["Mg", 0.8257, 0.7466, 0.386], ["O", 0.9127, 0.3399, 0.8527], ["O", 0.242, 0.9127, 0.9156], ["O", 0.8544, 0.6513, 0.8234], ["Mg", 0.886, 0.9727, 0.5111], ["Mg", 0.6512, 0.2043, 0.2091], ["O", 0.118, 0.7163, 0.7406], ["Mg", 0.38, 0.3139, 0.9014], ["O", 0.3655, 0.7192, 0.7152], ["O", 0.3741, 0.2308, 0.565], ["Mg", 0.4407, 0.3759, 0.3348], ["O", 0.1621, 0.0169, 0.1665], ["O", 0.7485, 0.9019, 0.4239], ["O", 0.9581, 0.8429, 0.3008], ["O", 0.0544, 0.769, 0.048], ["Y", 0.337, 0.4825, 0.1094], ["Mg", 0.9671, 0.7711, 0.7748], ["O", 0.6505, 0.4123, 0.7939], ["Y", 0.0446, 0.965, 0.0157], ["O", 0.9265, 0.8212, 0.6058], ["O", 0.5038, 0.206, 0.8304], ["Y", 0.7011, 0.279, 0.4496], ["O", 0.9493, 0.53, 0.6454], ["Mg", 0.4016, 0.126, 0.4213], ["Mg", 0.3918, 0.8165, 0.3063], ["O", 0.2054, 0.7901, 0.5081], ["Y", 0.2394, 0.5794, 0.8002], ["Y", 0.7503, 0.5139, 0.653], ["O", 0.5986, 0.9125, 0.6248], ["O", 0.4846, 0.7367, 0.4267], ["Mg", 0.0498, 0.4616, 0.0589], ["O", 0.2488, 0.3338, 0.019], ["Mg", 0.5587, 0.0601, 0.715], ["Mg", 0.499, 0.8311, 0.746], ["O", 0.7883, 0.1735, 0.312], ["Mg", 0.951, 0.5064, 0.8148], ["O", 0.9187, 0.0673, 0.1203], ["Mg", 0.688, 0.9933, 0.9801], ["O", 0.1338, 0.0291, 0.6599], ["O", 0.7528, 0.8559, 0.0804], ["O", 0.0253, 0.3054, 0.1571], ["O", 0.6436, 0.048, 0.1452], ["Y", 0.3439, 0.6509, 0.5346], ["O", 0.2256, 0.1107, 0.4187], ["O", 0.6353, 0.1872, 0.619], ["Y", 0.8807, 0.2223, 0.0178], ["O", 0.615, 0.4374, 0.5404], ["O", 0.2765, 0.1899, 0.8282], ["O", 0.4995, 0.4096, 0.0028], ["O", 0.7374, 0.6597, 0.5187], ["Y", 0.7379, 0.7931, 0.6556], ["O", 0.0997, 0.4833, 0.8931], ["O", 0.3855, 0.9906, 0.7073], ["Mg", 0.9589, 0.2047, 0.301], ["O", 0.1157, 0.2817, 0.6401], ["O", 0.9106, 0.5586, 0.1181], ["Mg", 0.8462, 0.5337, 0.2791], ["O", 0.3403, 0.6254, 0.9716], ["O", 0.7437, 0.1434, 0.8987], ["O", 0.3921, 0.1113, 0.0892], ["Y", 0.8482, 0.7098, 0.0061], ["O", 0.8287, 0.3429, 0.5805], ["Y", 0.2413, 0.3571, 0.5013], ["Y", 0.5055, 0.3345, 0.6648], ["O", 0.1588, 0.5317, 0.1745]]}, "structure_after_r2scan": {"lattice_angstrom": [[11.629, -0.144, -0.31], [-0.144, 11.429, -0.008], [-0.31, -0.008, 11.122]], "sites_fractional": [["O", 0.6227, 0.6207, 0.0375], ["O", 0.229, 0.7985, 0.2473], ["Mg", 0.9851, 0.3837, 0.5547], ["O", 0.4575, 0.8252, 0.1565], ["O", 0.7091, 0.68, 0.2809], ["Y", 0.3938, 0.0479, 0.9041], ["O", 0.9554, 0.6455, 0.3691], ["Y", 0.6198, 0.4612, 0.1412], ["O", 0.7221, 0.4427, 0.3172], ["Mg", 0.2829, 0.128, 0.6686], ["O", 0.0485, 0.328, 0.4049], ["Y", 0.8054, 0.2052, 0.7237], ["O", 0.6501, 0.7033, 0.807], ["Y", 0.5152, 0.5663, 0.8709], ["O", 0.4785, 0.9705, 0.3693], ["Y", 0.8021, 0.9732, 0.2353], ["O", 0.1929, 0.5352, 0.5832], ["Y", 0.5995, 0.5824, 0.4094], ["Y", 0.2619, 0.1784, 0.1681], ["O", 0.476, 0.5054, 0.248], ["O", 0.3764, 0.4413, 0.7719], ["O", 0.5515, 0.9545, 0.8725], ["Y", 0.0527, 0.6752, 0.5527], ["Mg", 0.4926, 0.9933, 0.1937], ["Y", 0.282, 0.7913, 0.0497], ["Mg", 0.0496, 0.1379, 0.5564], ["O", 0.9203, 0.8817, 0.8435], ["Y", 0.1139, 0.2726, 0.8584], ["Y", 0.1393, 0.96, 0.3244], ["O", 0.9969, 0.0639, 0.4018], ["Mg", 0.1087, 0.397, 0.261], ["Mg", 0.5932, 0.8861, 0.4711], ["Y", 0.0535, 0.7035, 0.2059], ["Mg", 0.6177, 0.2881, 0.9171], ["Mg", 0.0046, 0.0084, 0.7611], ["O", 0.9059, 0.0799, 0.6363], ["O", 0.3996, 0.4658, 0.4926], ["O", 0.6986, 0.3015, 0.0784], ["O", 0.0061, 0.12, 0.9002], ["Mg", 0.6122, 0.7579, 0.149], ["O", 0.2708, 0.3524, 0.2873], ["O", 0.5287, 0.2394, 0.3327], ["Y", 0.2512, 0.8692, 0.6939], ["Mg", 0.8201, 0.7459, 0.4222], ["O", 0.9073, 0.3419, 0.8484], ["O", 0.274, 0.8989, 0.8944], ["O", 0.8803, 0.6379, 0.8231], ["Mg", 0.8849, 0.9757, 0.4997], ["Mg", 0.6472, 0.1953, 0.2066], ["O", 0.1287, 0.72, 0.7426], ["Mg", 0.3741, 0.3112, 0.8977], ["O", 0.3947, 0.7059, 0.7234], ["O", 0.3618, 0.2285, 0.5553], ["Mg", 0.4306, 0.3748, 0.3491], ["O", 0.154, 0.026, 0.1382], ["O", 0.7517, 0.9044, 0.4093], ["O", 0.9741, 0.8751, 0.224], ["O", 0.0832, 0.7724, 0.0214], ["Y", 0.3212, 0.4792, 0.1123], ["Mg", 0.0183, 0.7455, 0.859], ["O", 0.6351, 0.4279, 0.7982], ["Y", 0.0065, 0.9628, 0.0373], ["O", 0.9235, 0.819, 0.5639], ["O", 0.4935, 0.2103, 0.8225], ["Y", 0.6994, 0.2862, 0.4469], ["O", 0.9517, 0.5294, 0.629], ["Mg", 0.4196, 0.1202, 0.4241], ["Mg", 0.3898, 0.822, 0.3203], ["O", 0.2183, 0.7822, 0.5099], ["Y", 0.2391, 0.571, 0.7952], ["Y", 0.7559, 0.5088, 0.6629], ["O", 0.6332, 0.9082, 0.6448], ["O", 0.4854, 0.7332, 0.4381], ["Mg", 0.0245, 0.4795, 0.0512], ["O", 0.2494, 0.3221, 0.0214], ["Mg", 0.5621, 0.0603, 0.716], ["Mg", 0.5306, 0.8239, 0.7577], ["O", 0.7826, 0.1728, 0.3214], ["Mg", 0.9657, 0.4961, 0.798], ["O", 0.9061, 0.0922, 0.1324], ["Mg", 0.6783, 0.9976, 0.9802], ["O", 0.1406, 0.0224, 0.6545], ["O", 0.7462, 0.8539, 0.0672], ["O", 0.9969, 0.3286, 0.142], ["O", 0.6417, 0.0397, 0.1455], ["Y", 0.3491, 0.6444, 0.5387], ["O", 0.2643, 0.0997, 0.3502], ["O", 0.6323, 0.1904, 0.6174], ["Y", 0.868, 0.2356, 0.0155], ["O", 0.62, 0.4385, 0.541], ["O", 0.268, 0.1813, 0.8316], ["O", 0.4842, 0.4093, 0.0032], ["O", 0.7292, 0.6644, 0.5494], ["Y", 0.7844, 0.8007, 0.6964], ["O", 0.1043, 0.4807, 0.8934], ["O", 0.3944, 0.9991, 0.6881], ["Mg", 0.9479, 0.2024, 0.2924], ["O", 0.1066, 0.2829, 0.6451], ["O", 0.8994, 0.5845, 0.1063], ["Mg", 0.8368, 0.5603, 0.2692], ["O", 0.336, 0.6207, 0.9721], ["O", 0.7301, 0.1452, 0.891], ["O", 0.4041, 0.0997, 0.0933], ["Y", 0.7847, 0.6915, 0.9774], ["O", 0.8302, 0.3362, 0.5857], ["Y", 0.2325, 0.3616, 0.5064], ["Y", 0.5007, 0.339, 0.6563], ["O", 0.147, 0.5376, 0.1685]]}, "run_times": ["r²SCAN and HSE06 on the channel's crystal in our DFT code (4 atoms): 11 s on 16 vCPUs (Intel Xeon).", "melt, quench and vibrations of the glass with PET-MAD, 6 runs (108 atoms): 1,428 to 1,977 s each on 4 vCPUs (AMD EPYC).", "r²SCAN relaxation of the glass in our DFT code, 6 runs (108 atoms): 84 to 479 s each on 16 vCPUs (AMD EPYC, Intel Xeon).", "levels of the glass in our DFT code, once with HSE06 and twice with dielectric-dependent PBE0, 6 runs (108 atoms): 195 to 563 s each on 16 vCPUs (AMD EPYC, Intel Xeon).", "melt and quench of the insulator on the channel with PET-MAD, 10 runs (294 atoms): 842 to 1,812 s each on 16 vCPUs (AMD EPYC, Intel Xeon).", "r²SCAN relaxation of the stack in our DFT code, 10 runs (384 atoms): 378 to 953 s each on 16 vCPUs (AMD EPYC, Intel Xeon)."]}